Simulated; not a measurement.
{"formula": "BiCr2GeO8", "space_group": "Cmmm", "property": "band gap", "method": {"name": "HSE06, without phonons or spin–orbit coupling", "program": "dft", "known_error": "In our tests on 44 magnetic insulators of 3d metals, HSE06 missed the measured gap, mostly an edge of absorption, by 0.7 eV on average, and was usually too wide."}, "notes": ["The least direct gap is taken within one spin.", "Spin–orbit coupling, which is left out, may narrow or close this gap.", "In our tests on 266 insulators with bismuth, it took 0.45 eV off the gap in the median, and up to 1.7.", "HSE06 can hold up moments and open a false gap in a compound that is really a metal, as many with one d electron or a mixed valence are.", "HSE06 with spin–orbit coupling isn't set up here for magnets.", "Coordinates of k are in the reciprocal axes of the conventional cell.", "The remaining notes are on the crystal's structure and ground state.", "r²SCAN+U can choose the wrong magnetic order, or give one to a crystal that really has none."], "caution": "The crystal's structure or ground state is in some doubt; see the notes after the results.", "structure": {"cell": {"a": 6.428, "b": 6.461, "c": 6.112}, "sites": [["Bi", "2a", 0, 0, 0], ["Cr", "4l", 0, 0.5, 0.2634], ["Ge", "2d", 0, 0, 0.5], ["O", "4g", 0.3197, 0, 0], ["O", "4h", 0.3028, 0, 0.5], ["O", "8n", 0, 0.1973, 0.2732]], "relaxed_in": "r²SCAN+U (U = 1 eV on Cr)", "starting_structure": "a calculated one from the Alexandria database"}, "values": {"band_gap_eV": 0.13, "gap_type": "indirect", "valence_top_at": "Γ", "conduction_bottom_at": "zone-boundary point k = (0, 0, 0.5)", "least_direct_gap_eV": 0.38, "least_direct_gap_at": "zone-boundary point k = (0, 0, 0.5)", "band_gap_with_spin_orbit_eV": null, "sizes_of_the_largest_moments_within_atomic_spheres_μB": {"Cr": 2.17, "O": 0.14}}, "ground_state": {"method": "r²SCAN+U", "program": "dft", "energy_above_hull_meV_per_atom": 103, "band_gap_eV": 0.0, "band_gap_with_spin_orbit_eV": 0.0, "magnetic_order": "ferromagnetic"}, "notes_on_the_results": {"notes": ["Both edges belong to the majority spin.", "The remaining notes are on the crystal's structure and ground state.", "The crystal comes out as a metal with its U, which suits insulators: a U favours moments, and an order of charges or orbitals that would open a gap can be missed."]}, "run_times": {"this_property": ["HSE06 single point with band energies, 3 runs (12 atoms, 108 k-points, spin-polarised): from 48 s (bands at 4 k-points) to 56 s (bands at 10 k-points) on 16 vCPUs (AMD EPYC), summing to 2.5 min.", "PBEsol+U single point, 6 runs (12 atoms, 32 k-points, spin-polarised): 6 to 8 s each on 4 vCPUs (AMD EPYC), summing to 44 s.", "PBEsol+U search for the lowest filling of the orbitals (12 atoms, 32 k-points, spin-polarised, light settings): 6 s on 4 vCPUs (AMD EPYC).", "Together these used 44 vCPU-minutes."]}}